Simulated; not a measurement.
{"property": "local vibrational modes of a defect", "host": "bulk 2H-WS₂", "formula": "WS2", "defect": "C on a site of S", "symbol": "C_S", "charge": "-2", "space_group_of_the_host": "P6_3/mmc", "series": ["Local modes of an atom on a site of S in bulk 2H-WS₂", "Local modes of C_S in bulk 2H-WS₂, by charge", "Local modes of C_S(-2) across hosts"], "method": "Every value is calculated by DFT, and not measured, in the plane-wave PAW program VASP 6.6.1, and is in the meta-GGA r²SCAN unless it's under another method's name. The cell has 72 sites, on the measured lattice (Schutte et al., Journal of Solid State Chemistry, 1987, doi:10.1016/0022-4596(87)90057-0), with one mean-value k-point, a cutoff of 500 eV and the PAW files C_GW_new, S_GW and W_sv_GW. Its charge has a uniform background, and its forces no correction for that. Each run began with a rough one in PBEsol, from neutral atoms, whose mismatch in charge can set off a BRMIX warning there. The form and spin that it starts from were the lowest at this charge in HSE06, in a search of many sites, shapes and spins in our DFT code, on an earlier build, in which this charge is stable for some Fermi levels. That leaves out states whose carrier spreads into the host's bands. Such a search misses a lower form in about 4% of cases. r²SCAN relaxed that start, and moved the light atom (C#1) by ±0.02 Å along three axes. The other force constants began as the perfect supercell's in r²SCAN, with guessed springs for new bonds. Those that a local mode needs were then calculated, by further moves along it, until at least 95% of it lay along calculated moves. That analysis is by our own code. To compare methods, the screened hybrid HSE06 and the GGAs PBEsol and RPBE were each set to relax the defect in that cell, and to move it there along the highest of those modes, up to three (only the highest of a degenerate set), allowing for a small change in their shape. All keep that one lattice. Each method's own would change its values. There is no dispersion term, spin–orbit coupling, temperature or zero-point expansion of the lattice.", "lab_check": "For modes of heavier atoms, r²SCAN passed a check against 45 measured lines in semiconductors, with none in an oxide. It found no mode for one. Its harmonic values of the rest were 2.0% off on average and 9% at worst, and its changes between defects in one host were 8% off, with the right sign in 269 of the 270 that were over 3%. HSE06 was about 2% off, and PBEsol and RPBE 3 to 4% too low. Over both H and heavier atoms, 45 isotope shifts were 4.6% off. Most of the measured lines were read in abstracts, reviews and tables, and no mode in a gap of the host's bands was among them.", "known_error": "In 95 defects in oxides, nitrides and other crystals with wide gaps, a cell of about twice this size changed local modes by 0.5% on average and 2.6% at most, but for one that relaxed otherwise. A 2×2×2 k-mesh changed those of about 120 defects by 0.2% on average and 3% at most. Harder PAW files at 950 eV changed 115 defects' modes by 0.5% on average and 7% at most. Moving every atom changed three defects' by at most 0.2%. A mode near a band's edge can count as local in one cell and not in another, and one can be missed if it's weakly localised, above all in a gap, or if it lies mostly on a displaced neighbour. Under 1,000 cm⁻¹ HSE06's values, which come from its forces, are now and then rough. ", "definitions": "A local mode here lies outside the perfect crystal's phonon bands (over 1% above their top, or in a gap and 2.5% clear of them), and has at least 30% of its kinetic energy on the light atoms and their neighbours. The defect's other atoms may have modes of their own, which are given apart, and only where they were calculated and lie over 2% above the bands. The point group is that of the atoms within about 3 Å of the defect, to 0.05 Å. Modes that it makes degenerate are given as one, at their mean, since the cell's shape and its k-points can split them, and can lower the point group too. Wavenumbers are harmonic unless they're called anharmonic, and are for each element's commonest isotope. Whether a mode shows in infrared absorption or Raman scattering isn't calculated. A light atom's force constants and own wavenumbers are with every other atom held, along its three principal axes, and aren't lines of a spectrum. Its quartiles are those of the wavenumbers among which its kinetic energy along that axis is shared once all atoms move. Inside the host's bands these are rough, since they rest mostly on the perfect crystal's force constants, and are no sharp lines. A small v is a vacancy.", "notes": ["In the search this charge was stable over less than 0.15 eV of Fermi levels in HSE06 and not stable in r²SCAN, so it may not occur in equilibrium."], "structure_in_r²SCAN": {"shape": "One C lies 0.49 Å from a 3-fold site of S, with 3 W at 2.03 Å.", "point_group": "C3v", "atoms_Å": {"C#1": "0.000 0.000 0.000", "W#2": "1.493 0.857 -1.071", "W#3": "-1.491 0.859 -1.073", "W#4": "0.002 -1.722 -1.076"}, "largest_force_left_eV/Å": 0.007}, "electrons_in_r²SCAN": {"net_spin_μB": 0, "least_gap_within_one_spin_at_the_k_point_eV": 0.6, "energies_of_other_net_spins_above_it_unrelaxed_eV": {"2 μB": 0.61}}, "top_of_the_host's_phonon_bands_in_r²SCAN": "449 cm⁻¹, from the force constants of a perfect cell of 120 sites. Those lack the long-range field of the longest longitudinal optical waves, which may lie higher, or in a gap. Without that field a gap among the optical bands can also close, and a mode in it then isn't listed.", "local_modes": [{"r²SCAN_wavenumber_cm⁻¹": 641, "degeneracy": 2, "split_in_this_cell_into_cm⁻¹": [647, 636], "lies": "43% above the host's phonon bands", "shares_of_its_kinetic_energy": {"C#1": 0.96}, "isotopes_in_r²SCAN": [{"change": "¹³C in place of ¹²C at C#1", "wavenumber_cm⁻¹": 617, "shift_cm⁻¹": -24.3}], "by_method_cm⁻¹": {"r²SCAN": 647, "HSE06": 650, "PBEsol": 639, "RPBE": 632}, "methods'_range_as_%_of_their_mean": 2.8}, {"r²SCAN_wavenumber_cm⁻¹": 621, "degeneracy": 1, "lies": "38% above the host's phonon bands", "shares_of_its_kinetic_energy": {"C#1": 0.92}, "moves_for_a_longest_of_1": {"C#1": "-0.02 0.04 1.00"}, "changes_of_bonds_with_those_moves": {"C#1–W#3": 0.52, "C#1–W#2": 0.55, "C#1–W#4": 0.59}, "direction_of_C#1's_move": "2° from the c axis", "isotopes_in_r²SCAN": [{"change": "¹³C in place of ¹²C at C#1", "wavenumber_cm⁻¹": 599, "shift_cm⁻¹": -22.4}], "by_method_cm⁻¹": {"r²SCAN": 621, "HSE06": 629, "PBEsol": 609, "RPBE": 603}, "methods'_range_as_%_of_their_mean": 4.3}, {"r²SCAN_wavenumber_cm⁻¹": 195, "degeneracy": 1, "lies": "in the gap between the host's phonon bands, from 190 to 299 cm⁻¹", "motion": "It's mostly a motion of other atoms, with under a tenth of its kinetic energy on C#1.", "shares_of_its_kinetic_energy": {"W#2": 0.28, "W#3": 0.27, "W#4": 0.26}, "moves_for_a_longest_of_1": {"C#1": "0.01 -0.01 -0.80", "W#2": "0.89 0.45 -0.01", "W#3": "-0.89 0.45 -0.01", "W#4": "0.00 -0.98 -0.01"}, "changes_of_bonds_with_those_moves": {"C#1–W#3": 0.43, "C#1–W#2": 0.43, "C#1–W#4": 0.41}, "by_method_cm⁻¹": {"r²SCAN": 195, "HSE06": 201, "PBEsol": 190, "RPBE": 191}, "methods'_range_as_%_of_their_mean": 6.0}], "light_atoms_in_r²SCAN": [{"atom": "C#1", "neighbours_Å": {"W#3": 2.028, "W#2": 2.028, "W#4": 2.03}, "principal_axes": [{"axis": "-1.00 0.08 -0.02", "force_constant_eV/Å²": 17.9, "own_wavenumber_cm⁻¹": 637, "quartiles_cm⁻¹": [650, 650, 650]}, {"axis": "0.08 1.00 -0.02", "force_constant_eV/Å²": 17.3, "own_wavenumber_cm⁻¹": 626, "quartiles_cm⁻¹": [640, 640, 640]}, {"axis": "-0.01 0.02 1.00", "force_constant_eV/Å²": 16.0, "own_wavenumber_cm⁻¹": 601, "quartiles_cm⁻¹": [620, 620, 620]}]}], "bonds_by_method_Å": {"mean from C#1 to W#3, W#2 and W#4": {"r²SCAN": 2.028, "HSE06": 2.022, "PBEsol": 2.03, "RPBE": 2.041}}, "host_crystal": {"primitive_cell_Å": ["3.1530 0.0000 0.0000", "-1.5765 2.7306 0.0000", "0.0000 0.0000 12.3230"], "supercell_matrices": {"72 sites": [[-2, 2, 0], [-4, -2, 0], [1, 0, 1]]}}, "run_times": ["r²SCAN relaxation, force constants and local modes, in VASP, in the small cell (72 atoms): 3,570 s on 16 vCPUs (AMD EPYC).", "HSE06 relaxation and displacements, in VASP, in the small cell (72 atoms): 3,618 s on 32 vCPUs (AMD EPYC).", "PBEsol relaxation and displacements, in VASP, in the small cell (72 atoms): 507 s on 16 vCPUs (AMD EPYC).", "RPBE relaxation and displacements, in VASP, in the small cell (72 atoms): 469 s on 16 vCPUs (AMD EPYC).", "r²SCAN single point at another spin, in VASP, in the small cell (72 atoms): 295 s on 16 vCPUs (AMD EPYC)."]}